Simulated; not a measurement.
{"formula": "Ba5Bi2P", "space_group": "Pnma", "property": "Bader charges", "method": {"name": "r²SCAN+rVV10, with Bader's analysis of the density", "program": "our DFT code", "known_error": "In our tests on over 100 crystals, our DFT code's and VASP's mean charges of an element differed by 0.01 e in the median, and by about 0.3 e at most, in perchlorates, where our DFT code's match a calculation with all the electrons."}, "notes": ["Sites are numbered by element in the order of the structure's list, and are given only where an element's atoms differ by 0.05 e or more.", "A Bader charge is not an oxidation state: in a salt it's usually smaller, and in an alloy it also counts how the atoms share the space.", "Our own script averages the atoms' charges, and gives any maximum of the density on a bond between two like atoms of a non-metal or metalloid to those atoms.", "The values leave out spin–orbit coupling.", "The remaining notes are on the crystal's structure and ground state.", "Without spin–orbit coupling, the gap in r²SCAN+rVV10 of a compound of Pb, Bi or Po can be far wider than the real one, as it is in PbTe and Bi₂Te₃.", "r²SCAN+rVV10 can choose the wrong magnetic order, or give one to a crystal that really has none."], "caution": "The crystal's structure or ground state is in some doubt; see the notes after the results.", "structure": {"cell": {"a": 13.828, "b": 10.403, "c": 9.115}, "sites": [["Ba", "4c", 0.0008, 0.25, 0.0499], ["Ba", "4c", 0.1989, 0.25, 0.6386], ["Ba", "4c", 0.2897, 0.25, 0.1638], ["Ba", "8d", 0.0729, 0.5324, 0.3161], ["Bi", "8d", 0.172, 0.0082, 0.9313], ["P", "4c", 0.0109, 0.25, 0.4293]], "relaxed_in": "r²SCAN+rVV10", "starting_structure": "a guess, made by putting other elements into another crystal's structure, and relaxing or resizing it with learned potentials"}, "values": {"mean_charges_e": {"Ba": 1.13, "Bi": -1.86, "P": -1.93}, "charges_of_unlike_sites_e": {"Ba1": 0.95, "Ba2": 1.2, "Ba3": 1.23, "Ba4": 1.13}, "mean_basin_volumes_Å3": {"Ba": 33.4, "Bi": 58.6, "P": 43.5}}, "ground_state": {"method": "r²SCAN+rVV10", "program": "our DFT code", "energy_above_hull_meV_per_atom": 0, "magnetic_order": "ferromagnetic", "kind_of_order_is_decided_in_this_method": false}, "notes_on_the_results": {"notes": ["The remaining notes are on the crystal's structure and ground state.", "Learned potentials relaxed some other structures of this formula and put them higher, and DFT didn't calculate them, so one may still be lower.", "The magnetic order is undecided, since a rougher run with opposed spins, which are slight within the atomic spheres, ended near or below parallel spins and wasn't followed up.", "The ground state's band edges weren't searched for again with spin–orbit coupling, so its gap with that may be too wide."]}, "run_times": {"this_property": ["Our DFT code, r²SCAN+rVV10 single point with Bader charges (32 atoms, 36 k-points, spin-polarised): 3.8 min on 16 vCPUs (Intel Xeon)."]}}